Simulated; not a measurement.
{"formula": "VAuZn", "space_group": "Cmcm", "property": "Bader charges", "method": {"name": "r²SCAN, with Bader's analysis of the density", "program": "our DFT code", "known_error": "In our tests on over 100 crystals, our DFT code's and VASP's mean charges of an element differed by 0.01 e in the median, and by about 0.3 e at most, in perchlorates, where our DFT code's match a calculation with all the electrons."}, "notes": ["A Bader charge is not an oxidation state: in a salt it's usually smaller, and in an alloy it also counts how the atoms share the space.", "Our own script averages the atoms' charges, and gives any maximum of the density on a bond between two like atoms of a non-metal or metalloid to those atoms.", "Electrons between the atoms, as in an electride, count as an atom's unless the density has a maximum there.", "The values leave out spin–orbit coupling.", "The remaining notes are on the crystal's structure and ground state.", "r²SCAN's large moments on V made several metals' volumes over 5% too large in our tests."], "caution": "The crystal's structure or ground state is in some doubt; see the notes after the results.", "structure": {"cell": {"a": 3.672, "b": 12.597, "c": 3.917}, "sites": [["V", "4c", 0, 0.2477, 0.25], ["Au", "4c", 0, 0.9144, 0.25], ["Zn", "4c", 0, 0.5862, 0.25]], "relaxed_in": "r²SCAN", "starting_structure": "a calculated one from the Alexandria database"}, "values": {"mean_charges_e": {"V": 0.82, "Au": -1.0, "Zn": 0.18}, "mean_basin_volumes_Å3": {"V": 11.8, "Au": 20.7, "Zn": 12.8}}, "ground_state": {"method": "r²SCAN", "program": "our DFT code", "energy_above_hull_meV_per_atom": 0, "magnetic_order": "antiferromagnetic"}, "notes_on_the_results": {"notes": ["The remaining notes are on the crystal's structure and ground state.", "Only some starts reach its moments, and DFT often gives such a metal moments that the real one lacks, so this one's may not be real."]}, "run_times": {"this_property": ["Our DFT code, r²SCAN single point with Bader charges (12 atoms, 480 k-points, spin-polarised): 52 s on 16 vCPUs (AMD EPYC)."]}}